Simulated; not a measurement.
{"formula": "Ca2MgBr6", "space_group": "C2/m", "property": "spin–orbit splittings at the band edges", "method": {"name": "r²SCAN with spin–orbit coupling", "program": "dft", "known_error": "In our tests on 11 semiconductors with no atom heavier than tellurium, r²SCAN's split-off energies were typically 5% under the measured ones (in Carrier and Wei, arXiv:cond-mat/0403409), while its gaps are usually too narrow, and its spin splittings have had only one test against measurement (Sakano et al., arXiv:1205.3005)."}, "notes": ["The bands, and so the gap, were made self-consistent with spin–orbit coupling, with no atom moved.", "The crystal has an inversion, which with time reversal keeps every level twofold, so no band's spins are split.", "The remaining notes are on the crystal's structure and ground state.", "The gap of a halide in r²SCAN+rVV10 is typically 25 to 35% too narrow, by our tests."], "caution": "Some of these results are doubtful; see the notes after them.", "structure": {"cell": {"a": 14.45, "b": 4.075, "c": 9.505, "beta": 102.19}, "sites": [["Ca", "4i", 0.3335, 0, 0.6744], ["Mg", "2a", 0, 0, 0], ["Br", "4i", 0.0233, 0, 0.2865], ["Br", "4i", 0.3094, 0, 0.3641], ["Br", "4i", 0.3716, 0, 0.9837]], "relaxed_in": "r²SCAN+rVV10", "starting_structure": "a calculated one from the Alexandria database"}, "values": {"r²SCAN_gap_without_the_coupling_eV": 4.93, "r²SCAN_gap_with_the_coupling_eV": 4.83, "valence_top_at": "Γ", "conduction_bottom_at": "Γ", "valence_spin_splitting_meV": 0, "valence_spin_splitting_coefficient_α_eV_Å": 0, "conduction_spin_splitting_meV": 0, "conduction_spin_splitting_coefficient_α_eV_Å": 0}, "ground_state": {"method": "r²SCAN+rVV10", "program": "dft", "energy_above_hull_meV_per_atom": 16, "magnetic_order": "none"}, "notes_on_the_results": {"notes": ["Without the coupling, the valence edge at Γ has three levels within 319 meV. With it, the second pair of levels there lies 242 meV lower than the first, and the third 434 meV lower. The closest fit to one threefold level has a split-off energy of 233 meV. That doesn't count as a value, since levels so far apart may be unrelated, and fit by chance.", "Without the coupling, the conduction edge isn't a threefold level that lies clear of the other bands, so it gets no split-off energy."]}, "run_times": {"this_property": ["r²SCAN single point, 2 runs (9 atoms): 11 s (36 k-points) and 13 s (144 k-points) on 4 vCPUs (Intel Xeon).", "r²SCAN single point with band energies (9 atoms, 36 k-points, bands at 85 k-points): 6 s on 16 vCPUs (AMD EPYC).", "r²SCAN single point with band energies (9 atoms, 36 k-points, bands at 5 k-points): 3 s on 4 vCPUs (AMD EPYC).", "r²SCAN+SOC single point with band energies (9 atoms, 36 k-points, with a search for the band edges over many further k-points): 6 s on 16 vCPUs (AMD EPYC).", "Together these used 5.0 vCPU-minutes."]}}